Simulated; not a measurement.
{"formula": "Sr2NiPuO6", "space_group": "P2_1/c", "property": "Bader charges", "method": {"name": "r²SCAN+U (U = 2.4 eV on Ni and 1 eV on Pu), with Bader's analysis of the density", "program": "our DFT code", "known_error": "In our tests on over 100 crystals, our DFT code's and VASP's mean charges of an element differed by 0.01 e in the median, and by about 0.3 e at most, in perchlorates, where our DFT code's match a calculation with all the electrons."}, "notes": ["A Bader charge is not an oxidation state: in a salt it's usually smaller, and in an alloy it also counts how the atoms share the space.", "Our own script averages the atoms' charges, and gives any maximum of the density on a bond between two like atoms of a non-metal or metalloid to those atoms.", "The values leave out spin–orbit coupling.", "The remaining notes are on the crystal's structure and ground state.", "In our tests on oxides, the gap in r²SCAN with a U missed measured ones by 0.5 eV on average, and was about as often too wide as too narrow.", "r²SCAN+U can choose the wrong magnetic order, or give one to a crystal that really has none."], "caution": "The crystal's structure or ground state is in some doubt; see the notes after the results.", "structure": {"cell": {"a": 5.752, "b": 5.721, "c": 9.951, "beta": 125.53}, "sites": [["Sr", "4e", 0.2446, 0.0268, 0.7486], ["Ni", "2a", 0, 0, 0], ["Pu", "2d", 0.5, 0, 0.5], ["O", "4e", 0.1848, 0.2181, 0.4677], ["O", "4e", 0.2466, 0.7182, 0.4664], ["O", "4e", 0.3145, 0.0116, 0.2497]], "relaxed_in": "r²SCAN+U (U = 2.4 eV on Ni and 1 eV on Pu)", "starting_structure": "a calculated one from the Alexandria database"}, "values": {"mean_charges_e": {"Sr": 1.63, "Ni": 1.37, "Pu": 2.56, "O": -1.2}, "mean_basin_volumes_Å3": {"Sr": 16.2, "Ni": 8.6, "Pu": 13.4, "O": 13.1}}, "ground_state": {"method": "r²SCAN+U", "program": "our DFT code", "energy_above_hull_meV_per_atom": 11, "magnetic_order": "ferromagnetic"}, "notes_on_the_results": {"notes": ["The remaining notes are on the crystal's structure and ground state.", "The ground state's moments on plutonium are the spins alone, without the orbital moments that spin–orbit coupling brings. The real moments on plutonium, and their order, may be quite different, or they may vanish."]}, "run_times": {"this_property": ["Our DFT code, r²SCAN+U single point with Bader charges (20 atoms, 160 k-points, spin-polarised): 1.8 min on 16 vCPUs (Intel Xeon)."]}}